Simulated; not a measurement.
{"series": "Ions by the loss of L from Rh(C5Me5)L (L neutral), in the gas", "what_changes": "the ligand L", "about": "These values are gathered from the members' own records, and the series may have further members that aren't given here. A pair of members is compared in the methods that have both. The methods disagree on it if two put it in opposite orders, each by more than any stated margin, and it's otherwise too close to tell if one is within that margin. Signs are counted likewise. A percentage is null where the mean size is within the margin. Agreement between methods doesn't show that they're right.", "quantities": [{"quantity": "the threshold at 0 K of dissociative ionisation, in eV", "methods_and_checks": ["A threshold is the least energy that an electron has to bring for the parts at rest, with no barrier or resonance calculated, and a negative one means that the step gives out energy. Single points in PySCF, in a triple-zeta basis with diffuse functions (quadruple zeta for CCSD(T)), on ωB97X-D3(BJ) structures, with a shared spin–orbit shift and, unless the value is vertical, zero-point energy. A member may never have been made. Each ion has the lowest form that any start reached. Other isomers weren't searched for, and may lie lower. The check that follows covers only the members that are marked as within it. On 16 measured thresholds of dissociative ionisation (of halomethanes, three hydrides and three carbonyls), ωB97M-V is off by a mean of 0.25 eV (2.1%), which passes the limit of 3% that was set beforehand, as do its trends."], "members": [{"member": "e⁻ + Rh(C5Me5)(cod) → Rh(C5Me5)⁺ + cod + 2 e⁻ (L = cod, 1,5-cyclooctadiene)", "ωB97M-V": 9.23, "PBE0-D3(BJ)": 9.34, "r²SCAN-D4": 9.49, "B2GP-PLYP-D3(BJ)": 9.89}, {"member": "e⁻ + Rh(C5Me5)(C2H4) → Rh(C5Me5)⁺ + C2H4 + 2 e⁻ (L = C2H4, ethylene)", "ωB97M-V": 7.5, "PBE0-D3(BJ)": 7.6, "r²SCAN-D4": 7.71, "B2GP-PLYP-D3(BJ)": 7.86}, {"member": "e⁻ + Rh(C5Me5)(CO) → Rh(C5Me5)⁺ + CO + 2 e⁻ (L = CO, carbonyl)", "note": "The methods disagree on the spin of Rh(C5Me5)(CO): the triplet is lower in r²SCAN-D4, by up to 0.02 eV. The relaxed Rh(C5Me5)(CO) is taken as the singlet in every method.", "ωB97M-V": 7.45, "PBE0-D3(BJ)": 7.71, "r²SCAN-D4": 7.93, "B2GP-PLYP-D3(BJ)": 7.96}], "agreement": {"margin": 0.05, "all methods": {"on_each_member's_sign": {"agree": 3, "disagree": 0}, "on_each_pair's_order": {"agree": 2, "disagree": 0, "too_close_to_tell": 1}}, "PBE0-D3(BJ) against ωB97M-V": {"on_each_member's_sign": {"agree": 3, "disagree": 0}, "on_each_pair's_order": {"agree": 2, "disagree": 0, "too_close_to_tell": 1}, "mean_difference": 0.157, "mean_absolute_difference_as_percent_of_the_mean_size": 1.9, "mean_absolute_difference_in_changes_between_members_as_percent_of_their_mean_size": 9.0}, "r²SCAN-D4 against ωB97M-V": {"on_each_member's_sign": {"agree": 3, "disagree": 0}, "on_each_pair's_order": {"agree": 2, "disagree": 0, "too_close_to_tell": 1}, "mean_difference": 0.317, "mean_absolute_difference_as_percent_of_the_mean_size": 3.9, "mean_absolute_difference_in_changes_between_members_as_percent_of_their_mean_size": 15.2}, "B2GP-PLYP-D3(BJ) against ωB97M-V": {"on_each_member's_sign": {"agree": 3, "disagree": 0}, "on_each_pair's_order": {"agree": 2, "disagree": 0, "too_close_to_tell": 1}, "mean_difference": 0.51, "mean_absolute_difference_as_percent_of_the_mean_size": 6.3, "mean_absolute_difference_in_changes_between_members_as_percent_of_their_mean_size": 16.9}}}, {"quantity": "the threshold at 0 K of dissociative attachment, with the electron on what remains, in eV", "methods_and_checks": ["A threshold is the least energy that an electron has to bring for the parts at rest, with no barrier or resonance calculated, and a negative one means that the step gives out energy. Single points in PySCF, in a triple-zeta basis with diffuse functions (quadruple zeta for CCSD(T)), on ωB97X-D3(BJ) structures, with a shared spin–orbit shift and, unless the value is vertical, zero-point energy. A member may never have been made. Each ion has the lowest form that any start reached. Other isomers weren't searched for, and may lie lower. Thresholds of attachment aren't checked against measurements."], "members": [{"member": "e⁻ + Rh(C5Me5)(cod) → Rh(C5Me5)⁻ + cod (L = cod, 1,5-cyclooctadiene)", "ωB97M-V": 3.16, "PBE0-D3(BJ)": 3.23, "r²SCAN-D4": 3.3, "B2GP-PLYP-D3(BJ)": 3.88}, {"member": "e⁻ + Rh(C5Me5)(C2H4) → Rh(C5Me5)⁻ + C2H4 (L = C2H4, ethylene)", "ωB97M-V": 1.43, "PBE0-D3(BJ)": 1.5, "r²SCAN-D4": 1.53, "B2GP-PLYP-D3(BJ)": 1.85}, {"member": "e⁻ + Rh(C5Me5)(CO) → Rh(C5Me5)⁻ + CO (L = CO, carbonyl)", "note": "The methods disagree on the spin of Rh(C5Me5)(CO): the triplet is lower in r²SCAN-D4, by up to 0.02 eV. The relaxed Rh(C5Me5)(CO) is taken as the singlet in every method.", "ωB97M-V": 1.38, "PBE0-D3(BJ)": 1.61, "r²SCAN-D4": 1.74, "B2GP-PLYP-D3(BJ)": 1.96}], "agreement": {"margin": 0.05, "all methods": {"on_each_member's_sign": {"agree": 3, "disagree": 0}, "on_each_pair's_order": {"agree": 2, "disagree": 0, "too_close_to_tell": 1}}, "PBE0-D3(BJ) against ωB97M-V": {"on_each_member's_sign": {"agree": 3, "disagree": 0}, "on_each_pair's_order": {"agree": 2, "disagree": 0, "too_close_to_tell": 1}, "mean_difference": 0.123, "mean_absolute_difference_as_percent_of_the_mean_size": 6.2, "mean_absolute_difference_in_changes_between_members_as_percent_of_their_mean_size": 9.0}, "r²SCAN-D4 against ωB97M-V": {"on_each_member's_sign": {"agree": 3, "disagree": 0}, "on_each_pair's_order": {"agree": 2, "disagree": 0, "too_close_to_tell": 1}, "mean_difference": 0.2, "mean_absolute_difference_as_percent_of_the_mean_size": 10.1, "mean_absolute_difference_in_changes_between_members_as_percent_of_their_mean_size": 14.6}, "B2GP-PLYP-D3(BJ) against ωB97M-V": {"on_each_member's_sign": {"agree": 3, "disagree": 0}, "on_each_pair's_order": {"agree": 2, "disagree": 0, "too_close_to_tell": 1}, "mean_difference": 0.573, "mean_absolute_difference_as_percent_of_the_mean_size": 28.8, "mean_absolute_difference_in_changes_between_members_as_percent_of_their_mean_size": 16.9}}}]}